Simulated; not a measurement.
{"formula": "BaCuB2O5", "space_group": "C2", "property": "relaxed structure and ground state", "method": {"name": "r²SCAN+D3", "program": "dft", "in_general": "The crystal is relaxed with density functional theory in a plane-wave PAW code, using r²SCAN+D3, with spin. That is r²SCAN, a meta-GGA functional, with the D3(BJ) correction for dispersion forces. DFT starts from a learned potential's guess (PET-MAD or PET-OMat) where that lies near the starting structure, and from the starting structure too where the guess goes far. A few collinear magnetic orders are tried wherever a moment survives, and the relaxation keeps the starting symmetry unless such an order lowers it. All this is at 0 K, for perfectly ordered crystals, without zero-point energy, spin–orbit coupling or a Hubbard U. D3 adds an attraction between pairs of atoms, whose strength goes by their elements and their numbers of neighbours. It is used with Becke–Johnson damping and without its three-body term. D4 has one, but its pair terms differ too, since they depend on charges and have other fitted numbers. In the binding between layers, chains or molecules, that difference outweighed the triples in about half of 38 crystals that we compared. For some elements the pairs' strength can change abruptly with the number of neighbours, which put steps of up to 75 meV per atom in the energies of their measured crystals as we scaled the cells. Such steps turned up with Cr, Mn, Fe, Co, Ni, Ge, Mo, Tc, Ru, Pd, In, Sn, W, Re, Tl and Pb, though seldom with some of them."}, "caution": "Some of these results are doubtful; see the notes after them.", "values": {"volume_Å3_per_atom": 12.94, "density_g_per_cm3": 4.31, "formation_energy_eV_per_atom": -2.414, "band_gap_eV": 1.59, "least_direct_gap_eV": 1.92, "magnetic_order": "ferromagnetic", "net_spin_moment_μB_per_formula_unit": 1.0, "largest_atomic_spin_moment_μB": 0.67}, "structure": {"cell": {"a": 6.471, "b": 9.136, "c": 3.963, "beta": 96.18}, "sites": [["Ba", "2a", 0, 0, 0], ["Cu", "2b", 0, 0.5901, 0.5], ["B", "4c", 0.1792, 0.3044, 0.4035], ["O", "2b", 0, 0.234, 0.5], ["O", "4c", 0.1867, 0.7247, 0.7596], ["O", "4c", 0.2148, 0.4486, 0.4698]], "relaxed_in": "r²SCAN+D3", "starting_structure": "a measured one from the Crystallography Open Database", "before_relaxation": {"space_group": "C2", "cell": {"a": 6.485, "b": 9.165, "c": 3.971, "beta": 96.14}, "sites": [["Ba", "2a", 0, 0, 0], ["Cu", "2b", 0, 0.5898, 0.5], ["B", "4c", 0.1792, 0.3087, 0.4], ["O", "2b", 0, 0.238, 0.5], ["O", "4c", 0.1868, 0.7279, 0.757], ["O", "4c", 0.2137, 0.4529, 0.465]]}}, "measured": ["Measured at an unlisted temperature: a = 6.485 Å, b = 9.165 Å, c = 3.971 Å and β = 96.14° (Smith and Keszler, Journal of Solid State Chemistry, 1997; COD 1510883). The relaxed volume is 0.7% smaller. In the measured cell, the relaxed fractional coordinates put every atom within 0.04 Å of its measured place."], "notes_on_the_results": {"notes": ["Relaxed BaCuB₂O₅: space group C2, 9 atoms in the primitive cell, 12.94 Å³ per atom, 4.31 g/cm³", "Neighbours: Ba has 10 O at 2.68 to 2.99 Å. Cu has 4 O (2 at 1.91 and 2 at 1.94 Å) [CuO₄, with angles of 93, 95, 101 and 144°]. B has 3 O (1 at 1.35, 1 at 1.36 and 1 at 1.41 Å). O1 has 2 B at 1.41 Å (126° apart) and 2 Ba at 2.91 Å. O2 has 1 B at 1.35 Å, 1 Cu at 1.94 Å (B–O–Cu 119°) and 2 Ba at 2.97 and 2.99 Å. O3 has 1 B at 1.36 Å, 1 Cu at 1.91 Å (B–O–Cu 124°) and 2 Ba at 2.68 and 2.80 Å. The shortest Ba–B distance is 3.28 Å, Ba–Cu 3.70 Å, Ba–Ba 3.96 Å and Cu–Cu 3.96 Å.", "Formation energy: −2.414 eV per atom, from bcc Ba (space group Im-3m), fcc Cu (space group Fm-3m), α-rhombohedral B (space group R-3m) and O₂ molecules.", "Magnetism: undecided, since the lowest states are too close to rank with confidence. One has opposed spins and no net moment, and the results here are for another, which is ferromagnetic, with a net moment of 1.00 μB per formula unit (μ₀M = 0.100 T). The moments within atomic spheres, whose radii are about 0.4 of each atom's shortest bond and so grow with it, are Cu 0.67, O2 0.05, O3 0.06 μB.", "No state is clearly lower than this one, of those found from nine collinear starts. On the structure relaxed from parallel spins, rougher runs with fewer k-points give the states these energies in meV per Cu, by the share of Cu–Cu pairs that are opposed: all at 3.96 Å, none at 5.60 Å and all at 6.65 Å, −0.3; parallel, 0; all at 3.96 Å, half at 5.60 Å and half at 6.65 Å, +0.9; half at 3.96 Å, half at 5.60 Å and none at 6.65 Å, +0.9. With the full k-points, and relaxed only where that promised a gain, the best other state lies 0.3 meV per Cu lower. That is within these runs' error, and here parallel spins are shown. The gap depends on the order: in r²SCAN+D3 and on the same k-points, the other state, with opposed spins and no net moment, has a gap that is 0.06 eV wider. The list leaves out further states, from +1.1 up.", "Band gap (r²SCAN+D3): 1.59 eV, from the top of the valence bands at the zone-boundary point k = (0, 1, 0) in the majority spin to the bottom of the conduction bands at a point near k = (0.28, 0, 0.08) in the other. The least direct gap within one spin is 1.92 eV, at Γ. Here k is in the reciprocal axes of the conventional cell."]}, "run_times": {"this_calculation": ["r²SCAN+D3 single point, 9 runs: from 7 s (9 atoms, 54 k-points, light settings) to 49 s (18 atoms, 32 k-points, spin-polarised, light settings) on 4 vCPUs (Intel Xeon), summing to 4.0 min.", "r²SCAN+D3 single point, 5 runs (spin-polarised): from 9 s (36 atoms, 16 k-points, light settings) to 37 s (9 atoms, 360 k-points) on 16 vCPUs, summing to 1.7 min.", "r²SCAN+D3 relaxation (9 atoms, 80 k-points, spin-polarised, 9 steps): 36 s on 16 vCPUs (AMD EPYC).", "r²SCAN+D3 single point with band energies, 3 runs (9 atoms, 320 k-points, spin-polarised): from 16 s (bands at 32 k-points) to 24 s (bands at 160 k-points) on 16 vCPUs (AMD EPYC), summing to 62 s.", "s-dftd3, D3 dispersion energies at several volumes (9 atoms): 1 s on 4 vCPUs (Intel Xeon).", "Together these used 69 vCPU-minutes."]}}